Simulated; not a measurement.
{"material": "amorphous SiO₂/largely crystalline HfO₂ with an oxide layer of 50% Mo and 50% Ta", "family": "dipole layers between amorphous silica and largely crystalline hafnia", "design": {"dopant": "Mo", "codopant": "Ta", "share": 50}, "added_cations_1e14_per_cm2": {"Mo": 3.63, "Ta": 3.63}, "method": "Learned potentials made this structure. NEP89 quenched the two films, and PET-MAD relaxed them, and then, with every mass set to 25 u, melted the middle of the stack at 5000 K, held it at 3200 K for 4.5 ps, cooled it to 1400 K in 9 ps and then to 100 K, and relaxed it. r²SCAN at 500 eV (PAW, Γ point, dipole correction) then relaxed it for up to 12 steps, towards 0.12 eV/Å. Atoms tagged 0 stayed where the potentials put them, and those tagged 2 moved as one body. The undoped stacks' and crystalline oxides' values were calculated beforehand in the DFT code, with the same PAW files. A threshold shift is the vacuum step of a blank, which is the same stack with a layer of HfO₂, less this stack's.", "check_against_measurements": "This method missed its check: for six elements, differences between mean shifts were 0.32 V off, where 0.25 was allowed and predicting no change gives 0.44. That supports a large change's direction, and not its size. The other quantities are unchecked. No measured shift was compared for Mo.", "limits": "There is no silicon channel, gate metal or fixed charge, and the layer was put at the interface by hand. The potentials have no explicit long-range electrostatics. PET-MAD's energies favour large dipoles more than r²SCAN's do, so it probably exaggerates differences between layers. The slab's free faces can set its gap. The melt's height is fixed by an assumed volume for each oxide, which the added thickness mostly repeats.", "note": "This is one small glass. Its step scatters from glass to glass by 0.6 to 1.2 V, depending on the layer, so only the mean of many is a prediction. A state's shares are as the DFT code divides it among the atoms, and another division would give other shares.", "zero_of_the_shifts": "The blank only adds HfO₂ to HfO₂, which should shift nothing, yet its vacuum step lies 0.26 ± 0.05 V from that of the stack with no layer, for an unknown cause. So the zero of these shifts is unsure by about that much, and those from the blank were mostly more negative than the measured ones.", "threshold_shift_of_all_cells_V": {"mean": -0.344, "standard_error": 0.074, "cells": 125, "mean_from_the_stack_with_no_layer": -0.078}, "left_out_of_the_mean_because": "the gap was under 0.2 eV", "r2SCAN": {"vacuum_step_hafnia_less_silica_eV": -1.671, "slab_gap_eV": 0.021, "highest_filled_state_shares": {"O": 0.32, "Si": 0.0, "Hf": 0.02, "Mo": 0.64, "Ta": 0.02}, "lowest_empty_state_shares": {"O": 0.31, "Si": 0.0, "Hf": 0.04, "Mo": 0.65, "Ta": 0.01}, "threshold_shift_V": 0.937, "largest_force_left_eV_per_angstrom": 0.071, "dopants": {"Mo": {"effective_coordination_number": 4.09, "oxygen_bond_angstrom": 1.827, "share_of_its_oxygens_on_Si": 0.11, "share_of_its_oxygens_on_Hf": 0.5}, "Ta": {"effective_coordination_number": 4.92, "oxygen_bond_angstrom": 1.946, "share_of_its_oxygens_on_Si": 0.25, "share_of_its_oxygens_on_Hf": 0.65}}, "Si_O_Si_bridges": 43, "oxygens_on_one_Si": 10, "O_O_bonds": 1}, "structure_from_the_learned_potentials": {"cell_angstrom": [10.5, 10.5, 30.0], "elements": "O O Si O O O O O O O Si O O O Si Si O O Si Si O O Si Si O O Si O Si Si O Si Si Si Si Si O Si Si O Si O Si O O O O O Si O O O O O O Si O O O O O O O Si O O Si O O O O O O Hf Hf Hf O O O Hf O O O O O Hf O O O Hf Hf Hf O O O Hf O O O O O Hf O O O O O O O Hf O O O O Hf O Hf O O Hf Hf O O O Hf O O O O O Hf O Hf Hf Hf Hf O Hf O O O Hf O Hf O Mo Ta O Ta O O O Ta Mo O O O O O Ta O O O O O Mo O O O Mo O O O O", "tags": "101000101101001011110110100000111000111111111010111100001000001000010111221122212111221111121222212112122121221211111212211122222221111211122221111111111111111111111111111111", "positions_angstrom": [[8.773, 8.963, 9.938], [10.096, 2.97, 5.951], [2.298, 10.445, 11.003], [10.276, 7.886, 8.075], [8.275, 9.634, 7.431], [0.673, 5.413, 7.193], [9.164, 4.806, 9.179], [6.567, 9.819, 5.286], [1.157, 6.15, 9.546], [1.349, 0.27, 12.27], [7.968, 6.648, 6.3], [7.492, 10.053, 15.72], [10.433, 0.871, 7.496], [6.603, 4.826, 8.292], [6.67, 6.948, 11.731], [10.237, 1.318, 5.941], [4.681, 0.187, 16.442], [6.044, 5.549, 16.496], [7.931, 2.212, 11.454], [1.973, 5.273, 10.606], [8.426, 7.992, 5.444], [5.33, 2.026, 14.925], [6.762, 2.48, 14.324], [3.906, 7.888, 7.85], [4.05, 8.339, 9.366], [9.047, 0.356, 5.317], [1.273, 0.52, 8.327], [5.052, 3.951, 6.471], [8.095, 9.594, 5.818], [8.754, 8.41, 8.383], [7.12, 4.022, 14.769], [3.772, 7.801, 10.867], [3.079, 2.462, 9.552], [2.573, 0.771, 5.787], [4.541, 2.48, 6.922], [5.128, 10.182, 5.952], [3.076, 9.116, 11.499], [1.558, 1.208, 13.564], [8.303, 9.613, 11.391], [7.495, 8.322, 11.963], [7.541, 4.688, 9.593], [5.219, 7.53, 11.46], [3.934, 1.339, 15.513], [2.84, 3.966, 10.136], [3.019, 6.391, 11.151], [2.347, 10.496, 7.223], [6.901, 2.264, 12.735], [4.578, 6.407, 7.702], [0.159, 3.602, 12.511], [0.812, 4.758, 11.612], [7.296, 5.95, 10.609], [9.462, 2.682, 11.84], [7.896, 7.128, 7.869], [5.435, 1.147, 6.633], [3.135, 2.264, 6.126], [9.962, 4.317, 6.914], [7.351, 3.25, 10.346], [4.354, 2.448, 8.528], [2.32, 7.533, 7.612], [6.473, 6.124, 5.943], [8.878, 5.3, 6.19], [1.109, 0.936, 5.106], [3.251, 1.251, 10.671], [0.96, 6.769, 8.087], [9.624, 3.639, 8.36], [4.681, 8.892, 6.837], [5.628, 5.337, 7.094], [1.731, 2.031, 8.776], [3.78, 10.468, 5.028], [8.986, 10.015, 12.901], [0.299, 1.013, 14.583], [1.346, 10.13, 9.685], [5.828, 5.7, 22.962], [7.082, 2.198, 24.543], [9.156, 3.73, 15.42], [6.211, 9.362, 20.784], [8.551, 5.702, 23.148], [5.828, 2.198, 22.961], [5.79, 0.449, 24.918], [3.433, 0.452, 19.561], [5.789, 7.454, 24.918], [6.306, 8.165, 17.136], [8.967, 7.819, 17.509], [8.207, 1.88, 14.953], [0.536, 3.95, 24.91], [9.667, 7.45, 23.436], [4.645, 2.233, 19.368], [1.979, 4.645, 18.298], [7.377, 7.475, 21.105], [0.506, 9.096, 17.181], [6.022, 2.33, 20.902], [7.085, 9.196, 24.543], [10.186, 9.31, 19.245], [3.303, 2.201, 23.158], [5.831, 9.195, 22.96], [9.665, 3.95, 23.435], [0.536, 0.449, 24.91], [0.237, 3.3, 16.651], [8.552, 9.199, 23.15], [7.304, 1.002, 18.003], [2.174, 2.19, 19.125], [4.415, 7.453, 23.448], [7.692, 6.99, 15.165], [8.232, 7.448, 24.966], [2.977, 3.95, 24.97], [2.64, 8.946, 20.003], [5.789, 3.952, 24.918], [10.212, 1.991, 19.093], [8.23, 3.95, 24.962], [1.828, 9.199, 24.543], [9.944, 3.85, 21.343], [0.535, 7.45, 24.91], [4.5, 4.446, 14.323], [7.633, 9.222, 19.249], [6.273, 5.701, 20.666], [1.987, 0.58, 21.042], [8.783, 0.484, 19.31], [0.579, 5.694, 22.954], [10.22, 7.468, 21.216], [1.829, 5.698, 24.542], [7.084, 5.7, 24.543], [4.71, 0.379, 21.288], [9.936, 0.44, 21.243], [6.48, 6.048, 13.078], [9.666, 0.451, 23.437], [3.3, 9.202, 23.157], [2.976, 0.451, 24.972], [3.301, 5.702, 23.156], [0.575, 2.198, 22.956], [8.232, 0.449, 24.965], [4.417, 0.451, 23.449], [7.302, 0.726, 20.75], [0.57, 5.456, 20.906], [0.838, 9.383, 20.928], [8.787, 7.512, 19.616], [4.417, 3.952, 23.446], [4.849, 7.656, 20.976], [0.732, 2.241, 20.854], [0.995, 7.26, 17.818], [0.578, 9.195, 22.955], [8.549, 2.199, 23.149], [1.83, 2.2, 24.542], [2.975, 7.45, 24.971], [3.439, 3.906, 19.637], [7.125, 3.924, 20.618], [7.546, 6.834, 16.859], [1.095, 1.755, 17.505], [7.86, 0.64, 10.962], [6.295, 10.092, 17.253], [4.37, 7.008, 14.847], [9.976, 4.299, 13.809], [3.707, 7.469, 17.862], [0.553, 5.489, 17.487], [3.59, 7.353, 19.537], [2.141, 8.729, 15.868], [10.023, 5.719, 19.205], [1.954, 3.902, 20.994], [2.797, 2.055, 16.465], [3.027, 0.9, 14.227], [9.155, 10.424, 14.741], [1.43, 2.727, 13.021], [10.056, 8.972, 15.382], [7.34, 6.241, 18.889], [1.548, 5.852, 15.742], [10.08, 0.518, 17.077], [5.662, 5.59, 14.694], [1.883, 7.407, 13.485], [1.918, 10.474, 17.966], [4.624, 3.915, 21.35], [2.518, 7.221, 15.018], [4.642, 5.584, 19.415], [9.139, 5.311, 16.662], [5.113, 9.787, 19.009], [2.271, 6.399, 20.271]]}, "structure_after_r2SCAN": {"cell_angstrom": [10.5, 10.5, 30.0], "elements": "O O Si O O O O O O O Si O O O Si Si O O Si Si O O Si Si O O Si O Si Si O Si Si Si Si Si O Si Si O Si O Si O O O O O Si O O O O O O Si O O O O O O O Si O O Si O O O O O O Hf Hf Hf O O O Hf O O O O O Hf O O O Hf Hf Hf O O O Hf O O O O O Hf O O O O O O O Hf O O O O Hf O Hf O O Hf Hf O O O Hf O O O O O Hf O Hf Hf Hf Hf O Hf O O O Hf O Hf O Mo Ta O Ta O O O Ta Mo O O O O O Ta O O O O O Mo O O O Mo O O O O", "tags": "101000101101001011110110100000111000111111111010111100001000001000010111221122212111221111121222212112122121221211111212211122222221111211122221111111111111111111111111111111", "positions_angstrom": [[8.789, 8.958, 9.918], [10.096, 2.97, 5.951], [2.32, 10.414, 10.975], [10.276, 7.886, 8.075], [8.275, 9.634, 7.431], [0.673, 5.413, 7.193], [9.178, 4.829, 9.148], [6.567, 9.819, 5.286], [1.186, 6.158, 9.541], [1.375, 0.238, 12.236], [7.968, 6.648, 6.3], [7.576, 10.014, 15.465], [10.433, 0.871, 7.496], [6.603, 4.826, 8.292], [6.722, 6.948, 11.742], [10.237, 1.318, 5.941], [4.747, 0.058, 16.259], [6.199, 5.633, 16.427], [8.006, 2.211, 11.393], [2.026, 5.279, 10.58], [8.426, 7.992, 5.444], [5.481, 1.958, 14.86], [6.906, 2.447, 14.286], [3.906, 7.888, 7.85], [4.092, 8.361, 9.348], [9.047, 0.356, 5.317], [1.273, 0.52, 8.327], [5.052, 3.951, 6.471], [8.095, 9.594, 5.818], [8.754, 8.41, 8.383], [7.221, 3.978, 14.769], [3.842, 7.803, 10.849], [3.084, 2.448, 9.55], [2.573, 0.771, 5.787], [4.541, 2.48, 6.922], [5.128, 10.182, 5.952], [3.108, 9.098, 11.472], [1.658, 1.199, 13.499], [8.348, 9.612, 11.369], [7.569, 8.319, 11.974], [7.559, 4.71, 9.584], [5.291, 7.587, 11.448], [4.063, 1.274, 15.38], [2.864, 3.953, 10.116], [3.127, 6.366, 11.07], [2.347, 10.496, 7.223], [7.016, 2.282, 12.692], [4.578, 6.407, 7.702], [0.226, 3.584, 12.444], [0.873, 4.776, 11.591], [7.334, 5.991, 10.561], [9.552, 2.668, 11.729], [7.896, 7.128, 7.869], [5.435, 1.147, 6.633], [3.135, 2.264, 6.126], [9.962, 4.317, 6.914], [7.394, 3.26, 10.31], [4.354, 2.448, 8.528], [2.32, 7.533, 7.612], [6.473, 6.124, 5.943], [8.878, 5.3, 6.19], [1.109, 0.936, 5.106], [3.266, 1.224, 10.642], [0.96, 6.769, 8.087], [9.624, 3.639, 8.36], [4.681, 8.892, 6.837], [5.628, 5.337, 7.094], [1.731, 2.029, 8.773], [3.78, 10.468, 5.028], [9.124, 10.032, 12.799], [0.464, 0.992, 14.582], [1.355, 10.112, 9.666], [6.142, 5.658, 22.804], [7.397, 2.156, 24.385], [9.29, 3.68, 15.387], [6.449, 9.292, 20.64], [8.865, 5.66, 22.99], [6.143, 2.156, 22.803], [6.105, 0.407, 24.76], [3.652, 0.375, 19.404], [6.103, 7.412, 24.759], [6.571, 8.172, 17.067], [9.248, 7.798, 17.42], [8.348, 1.849, 14.893], [0.85, 3.908, 24.751], [9.981, 7.408, 23.278], [4.86, 2.19, 19.212], [2.195, 4.576, 18.16], [7.663, 7.356, 21.018], [0.606, 8.966, 17.036], [6.265, 2.287, 20.717], [7.399, 9.154, 24.385], [10.447, 9.248, 19.122], [3.617, 2.159, 22.999], [6.145, 9.153, 22.802], [9.98, 3.908, 23.277], [0.851, 0.407, 24.752], [0.399, 3.217, 16.535], [8.867, 9.157, 22.991], [7.494, 0.84, 17.834], [2.379, 2.127, 18.954], [4.729, 7.411, 23.289], [7.919, 6.974, 15.019], [8.546, 7.406, 24.808], [3.292, 3.908, 24.811], [2.904, 8.9, 19.876], [6.104, 3.91, 24.76], [10.422, 1.923, 18.949], [8.544, 3.908, 24.804], [2.142, 9.157, 24.385], [10.243, 3.81, 21.199], [0.85, 7.408, 24.752], [4.508, 4.357, 14.448], [7.926, 9.137, 19.257], [6.529, 5.657, 20.479], [2.246, 0.541, 20.891], [9.009, 0.39, 19.133], [0.893, 5.652, 22.795], [10.507, 7.419, 21.093], [2.143, 5.656, 24.384], [7.398, 5.658, 24.385], [4.967, 0.342, 21.146], [10.207, 0.392, 21.105], [6.541, 5.976, 13.01], [9.98, 0.409, 23.279], [3.615, 9.16, 22.999], [3.291, 0.409, 24.814], [3.616, 5.66, 22.998], [0.89, 2.156, 22.797], [8.546, 0.407, 24.806], [4.731, 0.409, 23.29], [7.545, 0.714, 20.574], [0.906, 5.425, 20.743], [1.122, 9.313, 20.756], [9.043, 7.424, 19.492], [4.731, 3.91, 23.288], [5.131, 7.597, 20.848], [0.971, 2.186, 20.683], [1.28, 7.196, 17.704], [0.892, 9.153, 22.797], [8.863, 2.157, 22.991], [2.144, 2.158, 24.383], [3.289, 7.408, 24.812], [3.678, 3.881, 19.473], [7.375, 3.863, 20.437], [7.789, 6.75, 16.693], [1.267, 1.652, 17.375], [7.905, 0.638, 10.918], [6.41, 10.015, 17.038], [4.446, 7.002, 14.668], [10.032, 4.246, 13.744], [3.942, 7.517, 17.639], [0.785, 5.45, 17.346], [3.899, 7.289, 19.3], [2.22, 8.679, 15.682], [10.295, 5.657, 19.086], [2.236, 3.812, 20.856], [2.959, 2.001, 16.341], [3.163, 0.901, 14.07], [9.285, 10.378, 14.653], [1.501, 2.704, 12.926], [10.155, 8.895, 15.221], [7.598, 6.177, 18.769], [1.723, 5.766, 15.598], [10.181, 0.405, 16.986], [5.724, 5.486, 14.661], [1.958, 7.316, 13.316], [2.063, 10.397, 17.811], [4.896, 3.895, 21.193], [2.634, 7.173, 14.845], [4.911, 5.517, 19.199], [9.368, 5.288, 16.566], [5.356, 9.748, 18.872], [2.585, 6.314, 20.155]]}, "run_times": ["melt and quench of 2 cells with the learned potential PET-MAD, 64 runs (174 atoms): 3,138 to 5,772 s each on 4 vCPUs (AMD EPYC, Intel Xeon).", "r²SCAN relaxation, 128 runs (174 atoms): 139 to 947 s each on 16 vCPUs (AMD EPYC, Intel Xeon).", "HSE06 single point, 4 runs (174 atoms): 534 to 1,585 s each on 16 vCPUs (AMD EPYC, Intel Xeon)."]}